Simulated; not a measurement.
{"material": "amorphous SiO₂/largely crystalline HfO₂ with an oxide layer of 75% Ca and 25% P", "family": "dipole layers between amorphous silica and largely crystalline hafnia", "design": {"dopant": "P", "codopant": "Ca", "share": 75}, "added_cations_1e14_per_cm2": {"Ca": 5.44, "P": 1.81}, "method": "Learned potentials made this structure. NEP89 quenched the two films, and PET-MAD relaxed them, and then, with every mass set to 25 u, melted the middle of the stack at 5000 K, held it at 3200 K for 4.5 ps, cooled it to 1400 K in 9 ps and then to 100 K, and relaxed it. r²SCAN at 500 eV (PAW, Γ point, dipole correction) then relaxed it for up to 12 steps, towards 0.12 eV/Å. Atoms tagged 0 stayed where the potentials put them, and those tagged 2 moved as one body. The undoped stacks' and crystalline oxides' values were calculated beforehand in the DFT code, with the same PAW files. A threshold shift is the vacuum step of a blank, which is the same stack with a layer of HfO₂, less this stack's. In trials with P alone, no chain of bonds joined the silica to the hafnia in 3 of 16 cells. The shift of such a cell is that of two separate faces with the oxide between them, and not of a bonded gate stack.", "check_against_measurements": "This method missed its check: for six elements, differences between mean shifts were 0.32 V off, where 0.25 was allowed and predicting no change gives 0.44. That supports a large change's direction, and not its size. The other quantities are unchecked. No measured shift was compared for Ca. No measured shift was compared for P.", "limits": "There is no silicon channel, gate metal or fixed charge, and the layer was put at the interface by hand. The potentials have no explicit long-range electrostatics. PET-MAD's energies favour large dipoles more than r²SCAN's do, so it probably exaggerates differences between layers. The slab's free faces can set its gap. The melt's height is fixed by an assumed volume for each oxide, which the added thickness mostly repeats.", "note": "This is one small glass. Its step scatters from glass to glass by 0.6 to 1.2 V, depending on the layer, so only the mean of many is a prediction. A state's shares are as the DFT code divides it among the atoms, and another division would give other shares.", "zero_of_the_shifts": "The blank only adds HfO₂ to HfO₂, which should shift nothing, yet its vacuum step lies 0.26 ± 0.05 V from that of the stack with no layer, for an unknown cause. So the zero of these shifts is unsure by about that much, and those from the blank were mostly more negative than the measured ones.", "threshold_shift_of_all_cells_V": {"mean": -0.69, "standard_error": 0.088, "cells": 128, "mean_from_the_stack_with_no_layer": -0.425}, "r2SCAN": {"vacuum_step_hafnia_less_silica_eV": 0.242, "slab_gap_eV": 3.86, "highest_filled_state_shares": {"O": 0.94, "Si": 0.0, "Hf": 0.04, "Ca": 0.02, "P": 0.0}, "lowest_empty_state_shares": {"O": 0.69, "Si": 0.28, "Hf": 0.0, "Ca": 0.03, "P": 0.0}, "threshold_shift_V": -1.762, "largest_force_left_eV_per_angstrom": 0.103, "dopants": {"Ca": {"effective_coordination_number": 4.95, "oxygen_bond_angstrom": 2.351, "share_of_its_oxygens_on_Si": 0.11, "share_of_its_oxygens_on_Hf": 0.58}, "P": {"effective_coordination_number": 3.93, "oxygen_bond_angstrom": 1.545, "share_of_its_oxygens_on_Si": 0.12, "share_of_its_oxygens_on_Hf": 0.12}}, "Si_O_Si_bridges": 47, "oxygens_on_one_Si": 2, "O_O_bonds": 0}, "structure_from_the_learned_potentials": {"cell_angstrom": [10.5, 10.5, 29.0], "elements": "O Si O Si O O O Si O O Si Si O O Si Si O Si O Si O O O O O O Si O O Si Si O Si O O O O O O O O O Si O Si Si Si Si O O O O O O O O Si Si O O O O Si Si O O Si O O O O Si O O Hf O Hf O O O O O O O Hf Hf O Hf O O O O O O O O O O O Hf O Hf O O O Hf Hf O Hf O Hf O O O O Hf O O O O O Hf Hf Hf O Hf O Hf O O O O O Hf Hf O Hf Hf Hf O Hf O Hf O O O Ca P Ca Ca O O Ca O O O O P O O Ca O Ca", "tags": "1001101011100111000101100011100111001000000110010111100010001011001111101211211111111112221221112222222121112221222121212221111122212112222111221111111111111111111", "positions_angstrom": [[5.413, 0.497, 14.618], [8.084, 5.656, 6.524], [2.458, 1.23, 7.72], [0.788, 1.748, 11.788], [5.598, 8.108, 10.358], [4.621, 7.228, 5.429], [2.564, 3.137, 9.736], [8.967, 0.831, 7.108], [3.95, 7.154, 12.226], [7.388, 9.748, 10.67], [3.056, 3.462, 11.234], [7.81, 8.662, 6.726], [7.625, 8.585, 8.359], [8.28, 6.746, 10.434], [3.075, 6.354, 11.127], [6.53, 9.107, 9.462], [8.011, 5.58, 8.152], [2.859, 3.557, 5.691], [8.404, 7.239, 6.197], [8.103, 6.632, 12.036], [5.014, 1.647, 7.167], [8.736, 8.04, 12.58], [10.028, 2.784, 11.929], [6.356, 9.006, 6.094], [0.539, 3.223, 7.889], [4.599, 8.04, 7.892], [5.976, 2.469, 11.197], [9.28, 4.378, 10.076], [6.526, 6.693, 12.432], [5.016, 5.669, 5.843], [3.93, 6.607, 8.319], [5.753, 1.139, 12.055], [1.233, 7.392, 9.131], [4.035, 6.082, 9.844], [9.648, 1.973, 6.16], [4.716, 5.544, 7.421], [0.95, 0.998, 10.345], [10.43, 6.488, 8.876], [6.643, 5.344, 5.759], [5.637, 10.237, 8.682], [2.336, 6.854, 8.076], [2.965, 3.714, 7.303], [6.07, 1.26, 8.314], [7.381, 3.193, 11.606], [5.413, 7.802, 11.948], [10.417, 3.417, 6.37], [4.815, 8.59, 6.363], [8.478, 9.524, 11.85], [9.85, 0.458, 8.403], [9.816, 9.74, 10.949], [7.812, 10.406, 13.069], [2.2, 2.448, 12.17], [1.776, 7.184, 10.654], [3.967, 4.629, 5.096], [7.546, 1.38, 7.667], [0.984, 8.976, 8.968], [6.137, 0.104, 13.261], [3.644, 0.997, 6.578], [3.87, 9.921, 6.148], [9.304, 4.615, 6.139], [4.653, 3.384, 11.469], [1.226, 3.705, 5.388], [9.039, 5.808, 9.352], [8.865, 3.852, 11.549], [8.76, 9.914, 6.321], [3.258, 1.998, 5.332], [0.142, 10.25, 9.625], [5.5, 9.108, 12.884], [6.004, 2.202, 9.61], [8.776, 5.216, 12.503], [2.168, 0.72, 14.877], [2.073, 2.758, 8.255], [10.182, 2.478, 18.35], [3.253, 9.059, 22.082], [8.441, 3.646, 18.627], [8.506, 7.703, 20.257], [1.501, 7.945, 22.368], [1.428, 7.665, 20.221], [1.56, 10.393, 19.805], [3.163, 4.88, 18.221], [1.802, 8.342, 16.422], [8.558, 5.136, 20.021], [5.03, 2.386, 20.206], [3.447, 2.321, 18.176], [3.359, 0.947, 19.697], [3.17, 6.166, 19.849], [3.402, 10.054, 17.978], [10.252, 0.032, 23.47], [8.5, 4.129, 23.896], [4.999, 4.129, 23.904], [3.195, 7.531, 18.449], [8.503, 1.323, 23.845], [1.503, 9.383, 23.894], [5.101, 7.661, 20.169], [8.769, 6.335, 15.976], [1.334, 5.114, 19.844], [10.251, 9.059, 22.081], [8.5, 9.381, 23.896], [5.001, 6.572, 23.847], [3.253, 5.279, 23.472], [10.248, 1.282, 21.886], [3.253, 0.028, 23.473], [1.498, 6.573, 23.839], [6.79, 2.412, 18.243], [1.497, 1.325, 23.843], [10.306, 1.0, 19.762], [10.246, 6.369, 19.755], [8.46, 2.429, 20.248], [6.751, 0.03, 23.473], [3.254, 3.809, 22.082], [8.5, 2.694, 22.37], [6.864, 4.928, 18.16], [6.747, 3.81, 22.083], [3.253, 1.282, 21.89], [5.002, 9.38, 23.9], [1.645, 3.519, 18.418], [6.746, 6.533, 21.891], [5.018, 10.327, 19.947], [6.749, 9.061, 22.08], [1.577, 2.371, 20.158], [10.251, 6.531, 21.886], [8.5, 7.945, 22.37], [6.75, 5.278, 23.474], [1.55, 8.872, 18.343], [5.016, 5.146, 19.886], [8.515, 9.005, 18.654], [10.024, 5.094, 17.908], [5.058, 8.775, 18.382], [1.504, 4.131, 23.896], [3.252, 6.532, 21.889], [5.005, 1.323, 23.849], [6.932, 7.553, 18.22], [8.502, 6.57, 23.84], [5.071, 3.754, 18.348], [6.771, 6.277, 19.788], [10.252, 3.807, 22.081], [5.001, 7.942, 22.371], [1.503, 2.693, 22.369], [10.252, 5.279, 23.469], [10.197, 7.738, 18.243], [6.698, 1.012, 19.746], [6.791, 10.056, 18.186], [5.0, 2.692, 22.373], [6.75, 1.284, 21.889], [1.569, 3.09, 16.499], [4.883, 4.242, 16.39], [0.008, 7.895, 15.245], [9.791, 5.222, 16.321], [3.562, 2.374, 15.775], [2.973, 6.34, 16.473], [10.154, 10.246, 18.073], [9.169, 3.835, 16.059], [3.712, 9.401, 15.278], [10.352, 10.221, 15.074], [1.644, 9.023, 13.756], [4.869, 7.846, 16.452], [0.525, 0.67, 12.955], [1.094, 10.364, 14.185], [0.623, 5.662, 15.708], [2.594, 4.938, 11.707], [6.461, 6.164, 16.314], [8.524, 10.417, 20.074], [10.341, 1.781, 16.184]]}, "structure_after_r2SCAN": {"cell_angstrom": [10.5, 10.5, 29.0], "elements": "O Si O Si O O O Si O O Si Si O O Si Si O Si O Si O O O O O O Si O O Si Si O Si O O O O O O O O O Si O Si Si Si Si O O O O O O O O Si Si O O O O Si Si O O Si O O O O Si O O Hf O Hf O O O O O O O Hf Hf O Hf O O O O O O O O O O O Hf O Hf O O O Hf Hf O Hf O Hf O O O O Hf O O O O O Hf Hf Hf O Hf O Hf O O O O O Hf Hf O Hf Hf Hf O Hf O Hf O O O Ca P Ca Ca O O Ca O O O O P O O Ca O Ca", "tags": "1001101011100111000101100011100111001000000110010111100010001011001111101211211111111112221221112222222121112221222121212221111122212112222111221111111111111111111", "positions_angstrom": [[5.724, 0.489, 14.597], [8.084, 5.656, 6.524], [2.458, 1.23, 7.72], [0.846, 1.699, 11.785], [5.652, 8.105, 10.349], [4.621, 7.228, 5.429], [2.592, 3.17, 9.719], [8.967, 0.831, 7.108], [4.02, 7.174, 12.2], [7.46, 9.755, 10.643], [3.094, 3.467, 11.228], [7.81, 8.662, 6.726], [7.625, 8.585, 8.359], [8.287, 6.707, 10.412], [3.115, 6.365, 11.135], [6.557, 9.124, 9.469], [8.011, 5.58, 8.152], [2.859, 3.557, 5.691], [8.404, 7.239, 6.197], [8.147, 6.595, 12.012], [5.014, 1.647, 7.167], [8.77, 8.009, 12.523], [10.062, 2.716, 11.919], [6.356, 9.006, 6.094], [0.539, 3.223, 7.889], [4.599, 8.04, 7.892], [6.023, 2.463, 11.184], [9.334, 4.349, 10.06], [6.57, 6.637, 12.403], [5.016, 5.669, 5.843], [3.93, 6.607, 8.319], [5.854, 1.113, 12.024], [1.237, 7.391, 9.141], [4.057, 6.086, 9.835], [9.648, 1.973, 6.16], [4.716, 5.544, 7.421], [0.99, 1.014, 10.297], [10.43, 6.488, 8.876], [6.643, 5.344, 5.759], [5.637, 10.237, 8.682], [2.336, 6.854, 8.076], [2.965, 3.714, 7.303], [6.07, 1.26, 8.314], [7.427, 3.19, 11.564], [5.494, 7.786, 11.94], [10.417, 3.417, 6.37], [4.815, 8.59, 6.363], [8.57, 9.491, 11.807], [9.85, 0.458, 8.403], [9.896, 9.711, 10.919], [7.984, 10.431, 13.003], [2.243, 2.44, 12.134], [1.794, 7.152, 10.647], [3.967, 4.629, 5.096], [7.546, 1.38, 7.667], [0.984, 8.976, 8.968], [6.339, 0.09, 13.204], [3.644, 0.997, 6.578], [3.87, 9.921, 6.148], [9.304, 4.615, 6.139], [4.689, 3.351, 11.475], [1.226, 3.705, 5.388], [9.057, 5.777, 9.347], [8.926, 3.813, 11.538], [8.76, 9.914, 6.321], [3.258, 1.998, 5.332], [0.179, 10.262, 9.606], [5.665, 9.098, 12.86], [6.006, 2.214, 9.592], [8.834, 5.186, 12.479], [2.534, 0.376, 14.601], [2.073, 2.758, 8.255], [10.988, 2.106, 18.049], [4.069, 8.64, 21.739], [9.236, 3.262, 18.286], [9.31, 7.301, 19.901], [2.316, 7.526, 22.024], [2.226, 7.272, 19.868], [2.376, 9.996, 19.494], [3.956, 4.514, 17.904], [2.552, 7.969, 16.093], [9.363, 4.737, 19.678], [5.828, 1.991, 19.848], [4.23, 1.959, 17.815], [4.157, 0.578, 19.345], [3.983, 5.793, 19.51], [4.162, 9.689, 17.612], [11.067, -0.387, 23.127], [9.316, 3.711, 23.553], [5.815, 3.71, 23.561], [4.0, 7.163, 18.11], [9.318, 0.905, 23.502], [2.319, 8.965, 23.551], [5.901, 7.261, 19.827], [9.504, 5.931, 15.684], [2.128, 4.73, 19.524], [11.066, 8.64, 21.738], [9.315, 8.962, 23.553], [5.816, 6.153, 23.504], [4.068, 4.86, 23.129], [11.064, 0.863, 21.543], [4.069, -0.39, 23.13], [2.314, 6.154, 23.496], [7.587, 2.039, 17.9], [2.313, 0.906, 23.5], [11.108, 0.612, 19.44], [11.037, 5.973, 19.414], [9.256, 2.024, 19.895], [7.567, -0.389, 23.13], [4.069, 3.391, 21.738], [9.315, 2.275, 22.027], [7.659, 4.554, 17.82], [7.563, 3.392, 21.74], [4.068, 0.864, 21.547], [5.817, 8.961, 23.557], [2.436, 3.16, 18.112], [7.561, 6.114, 21.548], [5.808, 9.939, 19.572], [7.564, 8.642, 21.737], [2.393, 1.969, 19.822], [11.066, 6.113, 21.543], [9.315, 7.526, 22.027], [7.565, 4.86, 23.131], [2.33, 8.488, 18.062], [5.822, 4.754, 19.544], [9.311, 8.631, 18.326], [10.834, 4.715, 17.567], [5.866, 8.4, 18.048], [2.319, 3.712, 23.553], [4.068, 6.114, 21.546], [5.82, 0.904, 23.506], [7.703, 7.184, 17.882], [9.318, 6.152, 23.497], [5.869, 3.384, 18.006], [7.574, 5.888, 19.449], [11.068, 3.389, 21.738], [5.817, 7.524, 22.028], [2.318, 2.275, 22.026], [11.068, 4.86, 23.126], [10.991, 7.346, 17.879], [7.502, 0.632, 19.399], [7.608, 9.692, 17.84], [5.816, 2.273, 22.03], [7.565, 0.866, 21.546], [2.306, 2.807, 16.194], [5.634, 3.96, 16.059], [0.678, 7.526, 15.089], [10.547, 4.83, 15.996], [4.253, 2.141, 15.43], [3.785, 5.962, 16.144], [10.979, 9.858, 17.779], [9.909, 3.445, 15.765], [4.257, 9.196, 15.244], [10.771, 9.812, 14.914], [1.874, 8.781, 13.288], [5.63, 7.551, 16.112], [0.684, 0.566, 12.907], [1.418, 10.056, 13.929], [1.339, 5.279, 15.319], [2.671, 4.943, 11.737], [7.215, 5.825, 16.0], [9.324, 10.018, 19.746], [11.105, 1.43, 15.906]]}, "run_times": ["melt and quench of 2 cells with the learned potential PET-MAD, 64 runs (163 atoms): 2,156 to 5,299 s each on 4 vCPUs (AMD EPYC, Intel Xeon).", "r²SCAN relaxation, 128 runs (163 atoms): 114 to 1,486 s each on 16 vCPUs (AMD EPYC, Intel Xeon).", "HSE06 single point, 4 runs (163 atoms): 415 to 686 s each on 16 vCPUs (AMD EPYC, Intel Xeon)."]}